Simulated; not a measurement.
{"formula": "Zr2Mn3Ru", "space_group": "Cmcm", "property": "magnetic ground state among collinear orders", "method": {"name": "r²SCAN", "program": "dft", "known_error": "On metals of V to Ni other than oxides and halides in our tests, it told rightly whether a magnet has a net moment or is an antiferromagnet in 82 of 96, made strong magnets' net moments 14% too large on average, and gave moments to 13 of 22 that have no magnetic order. Its competing phases and elements may have used any of our builds. Put on one zero, their energies agreed within 0.13 meV per atom in nine of ten, but about one magnetic run in fifty ended in another state."}, "notes": ["The moments are spins alone, and a site's is that within a sphere whose radius is about 0.4 of its atom's shortest bond.", "A label such as Mn1 counts that element's sites, in the structure's order.", "Plain r²SCAN's moments in the antiferromagnetic metals that we tested were about right where the measured ones are large, but 1 to 2 μB too high where those are about 2 μB or less. Plain r²SCAN also gives moments, small or large, to many metals that have no magnetic order.", "r²SCAN's large moments on Mn made several metals' volumes over 5% too large in our tests."], "caution": "Some of these results are doubtful; see the notes after them.", "values": {"magnetic_order": "antiferromagnetic", "kind_of_order_is_decided_in_this_method": true, "net_moment_μB_per_formula_unit": 0.0, "site_moments_μB": {"Zr": [0.03, -0.03], "Mn1": [3.2, -3.2], "Mn2": [3.17, -3.17]}, "list_of_orders": [{"order": "spins opposed in 2/3 of the Mn–Mn pairs at 2.60 Å, none at 2.65 Å, 2/3 at 4.54 Å, 1/3 at 5.14 Å and all at 5.17 Å", "energy_meV_per_magnetic_atom": -21}, {"order": "the ground state's order (spins opposed in 2/3 of the Mn–Mn pairs at 2.60 Å, 2/3 at 2.65 Å, 1/3 at 4.54 Å, 2/3 at 5.14 Å and none at 5.17 Å)", "energy_meV_per_magnetic_atom": -14.9}, {"order": "spins opposed in 2/3 of the Mn–Mn pairs at 2.60 Å, 2/3 at 2.65 Å, 2/3 at 4.54 Å, none at 5.14 Å and none at 5.17 Å", "energy_meV_per_magnetic_atom": -12.1}, {"order": "spins opposed in 1/3 of the Mn–Mn pairs at 2.60 Å, 1/3 at 2.65 Å, 1/3 at 4.54 Å, 1/3 at 5.14 Å and 1/3 at 5.17 Å", "energy_meV_per_magnetic_atom": -5.3}, {"order": "parallel spins on Mn with Zr opposed", "energy_meV_per_magnetic_atom": 0}]}, "structure": {"cell": {"a": 5.089, "b": 8.96, "c": 8.559}, "sites": [["Zr", "8f", 0, 0.3355, 0.0617], ["Mn", "4c", 0, 0.8347, 0.25], ["Mn", "8g", 0.2473, 0.5872, 0.25], ["Ru", "4a", 0, 0, 0]], "relaxed_in": "r²SCAN", "starting_structure": "a calculated one from the Alexandria database"}, "ground_state": {"method": "r²SCAN", "program": "dft", "energy_above_hull_meV_per_atom": 43}, "notes_on_the_results": {"notes": ["By their coarse meshes of k-points, the list's energies can be several meV off.", "Spins are opposed in all of the Mn2–Mn2 pairs at 2.52 Å and in half of the Mn1–Mn2 pairs at 2.55 Å.", "This is the lowest state found from 17 collinear starts. The list's distances and energies, per Mn, are from rougher runs with fewer k-points, on the structure relaxed from parallel spins. With the two compared states relaxed and with the full k-points, this state lies 59 meV per Mn below the state whose large Mn spins are parallel. The order that is lowest in the list ends 3.6 meV per Mn above this one. The list leaves out further states, from −2.9 up.", "By our own fit to the orders' energies, the couplings compete. So a non-collinear order, which this search leaves out, may be lower.", "In its magnetic order, a distortion strains the crystal by up to 0.2% and shifts atoms by up to 0.07 Å, which is averaged out in the structure that is given."]}}